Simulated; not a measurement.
{"formula": "Cs2AsTe3", "space_group": "P2_1/c", "property": "relaxed structure and formation energy", "method": {"name": "r²SCAN+rVV10", "program": "dft", "known_error": "On compounds with a large volume per atom in our tests, it missed measured formation enthalpies by 0.06 eV per atom and volumes by 1.7% on average. Its competing phases and elements may have used any of our builds. Put on one zero, their energies agreed within 0.13 meV per atom in nine of ten, but about one magnetic run in fifty ended in another state."}, "notes": ["A learned potential took the relaxation's first steps, and DFT finished it. No distortion of lower symmetry was looked for, except any that an order of spins or orbitals brings, so the crystal may be unstable against one.", "The values with spin–orbit coupling rest on a further run, with no atom moved. All the others leave it out.", "The hull is built from a list of measured and predicted phases of these elements, in the same method. Most of those were relaxed by a learned potential and then loosely by DFT, which in a few left the potential's cell as it was.", "A label such as Cs1 counts that element's sites, in the structure's order.", "The formation energy is relative to bcc Cs, grey As and trigonal Te.", "Our list of phases has no other structure of this formula, so none was compared.", "Without spin–orbit coupling, a narrow gap in r²SCAN+rVV10 of a compound of Sb, Te, Hg or Tl can be too wide as well as too narrow."], "structure": {"cell": {"a": 10.765, "b": 9.447, "c": 11.317, "beta": 118.61}, "sites": [["Cs", "4e", 0.2322, 0.1083, 0.0296], ["Cs", "4e", 0.2464, 0.5909, 0.2031], ["As", "4e", 0.4559, 0.6015, 0.9256], ["Te", "4e", 0.0263, 0.7254, 0.8375], ["Te", "4e", 0.1916, 0.0039, 0.3475], ["Te", "4e", 0.4992, 0.7163, 0.6099]], "relaxed_in": "r²SCAN+rVV10", "before_relaxation": {"source": "a calculated one from the Materials Project", "space_group": "P2_1/c", "cell": {"a": 10.952, "b": 9.588, "c": 11.588, "beta": 119.01}, "sites": [["Cs", "4e", 0.2335, 0.108, 0.0314], ["Cs", "4e", 0.2445, 0.5905, 0.1989], ["As", "4e", 0.4548, 0.6011, 0.9277], ["Te", "4e", 0.0281, 0.7225, 0.8333], ["Te", "4e", 0.1935, 0.0035, 0.3487], ["Te", "4e", 0.4982, 0.7183, 0.6074]]}}, "values": {"formation_energy_eV_per_atom": -0.767, "energy_above_hull_meV_per_atom": 6, "cohesive_energy_eV_per_atom": 2.79, "band_gap_eV": 1.03, "gap_is_direct": false, "least_direct_gap_eV": 1.12, "density_g_per_cm3": 4.76, "volume_Å3_per_atom": 42.1, "magnetic_order": "none", "formation_energy_with_spin_orbit_eV_per_atom": -0.765, "band_gap_with_spin_orbit_eV": 0.99, "least_direct_gap_with_spin_orbit_eV": 1.08, "dimensions_of_bonding": 3, "is_polar": false, "nearest_neighbours_Å": {"As–As": 2.43, "As–Te": 2.57, "Te–Te": 2.77, "Cs–Te": 3.79}, "neighbours": {"Cs1": "8 Te at 3.89 to 4.25 Å, 2 As at 4.17 and 4.41 Å and 1 Cs at 4.21 Å [1 more Te at 4.64 Å]", "Cs2": "8 Te at 3.79 to 4.38 Å, 2 As at 3.80 and 4.49 Å and 1 Cs at 4.21 Å [1 more Te at 4.54 Å]", "As": "1 As at 2.43 Å, 2 Te at 2.57 and 2.73 Å and 4 Cs at 3.80 to 4.49 Å", "Te1": "1 Te at 2.77 Å and 6 Cs at 3.79 to 4.25 Å", "Te2": "1 As at 2.73 Å, 1 Te at 2.77 Å (As–Te–Te 106°) and 3 Cs (1 at 3.88, 1 at 3.95 and 1 at 4.12 Å)", "Te3": "1 As at 2.57 Å and 6 Cs at 3.82 to 4.24 Å"}, "lowest_mixture_of_other_formulas": [{"formula": "Cs2Te3", "space_group": "Cmc2_1", "share_of_atoms": 0.521, "formation_energy_eV_per_atom": -0.924, "structure_is_from": "the Materials Project"}, {"formula": "CsAs2Te", "space_group": "P2_1/m", "share_of_atoms": 0.333, "formation_energy_eV_per_atom": -0.573, "structure_is_by_analogy": true}, {"formula": "Cs2Te5", "space_group": "Cmcm", "share_of_atoms": 0.146, "formation_energy_eV_per_atom": -0.686, "structure_is_from": "the Materials Project"}], "energy_above_that_mixture_meV_per_atom": 6}, "notes_on_the_results": {"notes": ["No moments survive from a start with parallel spins.", "The band gap is indirect, from Γ to the zone-boundary point k = (0.5, 0, 0). The least direct gap lies at Γ. Here k is in the reciprocal axes of the conventional cell."]}, "run_times": {"relaxation_and_ground_state": ["r²SCAN+rVV10 single point (24 atoms, 12 k-points, spin-polarised): 21 s on 16 vCPUs (AMD EPYC).", "r²SCAN+rVV10 single point (24 atoms, 8 k-points): 17 s on 4 vCPUs (AMD EPYC).", "r²SCAN+rVV10 relaxation, 2 runs (24 atoms): 28 s (48 k-points, 2 steps) and 35 s (12 k-points, 9 steps) on 16 vCPUs (AMD EPYC).", "r²SCAN+rVV10 single point with band energies (24 atoms, 12 k-points, bands at 49 k-points): 43 s on 16 vCPUs (AMD EPYC).", "r²SCAN+rVV10 single point with band energies (24 atoms, 12 k-points, bands at 21 k-points): 3 s on one H100 GPU.", "r²SCAN+rVV10+SOC single point with band energies (24 atoms, 8 k-points, bands at 14 k-points): 45 s on 16 vCPUs (AMD EPYC).", "Together these used 47 vCPU-minutes and 3 s of an H100."]}}